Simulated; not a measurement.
{"formula": "Na2Tl2OsO6", "space_group": "C2/m", "property": "band gap", "method": {"name": "HSE06, without phonons or spin–orbit coupling, but for the values that name the coupling", "program": "dft", "known_error": "In our tests on 13 compounds of Ru, Rh or Os without moments, to which it gave under 2.3 eV, HSE06's gap was always wider than the measured one, by 0.35 eV on average."}, "notes": ["The change that spin–orbit coupling makes to the gap is from HSE06 made self-consistent with it.", "Coordinates of k are in the reciprocal axes of the conventional cell.", "The remaining notes are on the crystal's structure and ground state.", "The ground state's two gaps alone don't show whether spin–orbit coupling has inverted the bands."], "caution": "Some of these results are doubtful; see the notes after them.", "structure": {"cell": {"a": 5.852, "b": 9.766, "c": 6.213, "beta": 105.82}, "sites": [["Na", "4g", 0, 0.3412, 0], ["Tl", "4h", 0, 0.1732, 0.5], ["Os", "2a", 0, 0, 0], ["O", "4i", 0.1972, 0, 0.801], ["O", "8j", 0.1862, 0.1349, 0.1714]], "relaxed_in": "r²SCAN", "starting_structure": "a calculated one from the Alexandria database"}, "values": {"band_gap_eV": 0.32, "gap_type": "indirect", "valence_top_at": "Γ", "conduction_bottom_at": "zone-boundary point k = (0, 1, 0.5)", "least_direct_gap_eV": 0.45, "least_direct_gap_at": "zone-boundary point k = (0, 1, 0.5)", "band_gap_with_spin_orbit_eV": 0.22, "least_direct_gap_with_spin_orbit_eV": 0.35}, "ground_state": {"method": "r²SCAN", "program": "dft", "energy_above_hull_meV_per_atom": 35, "band_gap_eV": 0.17, "band_gap_with_spin_orbit_eV": 0.07, "magnetic_order": "none"}, "notes_on_the_results": {"notes": ["In so narrow a gap the coupling may have inverted the bands, which this calculation doesn't check."]}, "run_times": {"this_property": ["HSE06 single point with band energies, 4 runs (11 atoms): from 14 s (100 k-points, bands at 5 k-points) to 43 s (100 k-points, bands at 7 k-points) on 16 vCPUs, summing to 1.9 min.", "HSE06 single point, 2 runs (11 atoms): 12 s (100 k-points) and 17 s (63 k-points) on 16 vCPUs.", "HSE06+SOC single point with band energies, 3 runs (11 atoms, 63 k-points): from 91 s (bands at 1 k-point) to 3.5 min (bands at 5 k-points) on 16 vCPUs, summing to 8.4 min.", "Together these used 2.9 vCPU-hours."]}}